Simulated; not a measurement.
{"material": "amorphous Si₅₄Ge₂₂Ti₁₆B₈ oxide", "family": "silicate glasses and oxynitrides", "design": {"base": "Si", "second": "Ti", "second_percent": 16, "third": "B", "third_percent": 8, "fourth": "Ge", "fourth_percent": 22, "nitrogen": 0}, "nominal_atomic_percent": {"B": 2.7, "Ge": 7.43, "O": 66.22, "Si": 18.24, "Ti": 5.41}, "method": "One cell of this glass, which learned potentials quenched from the melt and DFT then relaxed. One cell's values scatter about the glass's. Springs kept the hot anions from pairing. So fast a quench leaves more disorder than a real glass has, and the composition may really crystallise or unmix. VASP then calculated the cells in r²SCAN+rVV10 at one k-point, without spin. A learned potential proposes how the ions follow a strain or a field, and directions in which it slides are pinned. That can leave one cell's modulus a fifth too high. The moduli are Voigt's averages, an upper bound. Neighbours are counted within 1.32 times the cation's usual distance to its three nearest anions, and their means are over the cations. The mean bond length averages each kind of bond's median. The formation energy is from the elements' crystals and molecules, with no correction. The electrons' responses are plain r²SCAN's. The spectrum is of independent electrons on a finer mesh, with the empty bands raised by HSE06's shift. Tauc's line is fitted where α is 30,000 to 200,000 per cm, and no gap is given where it ends well below the cells' lowest transitions. The index is at 633 nm, from ε∞ in a finite field, with that spectrum's dispersion.", "check_against_measurements": {"summary": "Against measurements on dense films and bulk glasses of oxides and oxynitrides, this method's mean error, and its root-mean-square error in a change, were: density 1% low and 5% (45 cases); Young's modulus 18% low and 21% (29 cases); index 1% high and 3% (34 cases); dielectric constant κ 3% low and 37% (76 cases); Tauc gap 13% low and 23% (31 cases, and 1 with no value). Over amorphous materials of all sorts, they were 1% high and 2% for 50 bond lengths, and 1% high and 13% for 53 coordination numbers. No formation energy or thermal conductivity was compared.", "properties": {"density": {"bar": "met", "least_change_taken_as_resolved": "12%"}, "Young's modulus": {"bar": "missed, with an error in a change of 21% (23% among films), against a bar of 11% and 64% for predicting no change", "least_change_taken_as_resolved": "26%"}, "refractive index": {"bar": "missed, with an error in a change of 4.1% among films, against a bar of 3.5% and 19% for predicting no change", "least_change_taken_as_resolved": "7%"}, "dielectric constant κ": {"bar": "missed, with an error in a change of 37% (45% among films), against a bar of 15% and 90% for predicting no change", "least_change_taken_as_resolved": "57%"}, "Tauc gap": {"bar": "missed, with an error in a change of 23%, against a bar of 9% and 39% for predicting no change", "least_change_taken_as_resolved": "26%"}, "mean bond length": {"bar": "missed, with an error in a change of 2.7% among films, against a bar of 2% and 22% for predicting no change", "least_change_taken_as_resolved": "4%"}, "mean coordination number": {"bar": "missed, with an error in a change of 13% (15% among films), against a bar of 10% and 69% for predicting no change", "least_change_taken_as_resolved": "17%"}}}, "atoms_in_the_cell": {"B": 2, "Ge": 8, "O": 65, "Si": 18, "Ti": 5}, "density_g_per_cm3": 2.62, "youngs_modulus_gpa": 59.267, "mean_coordination": 4.03, "mean_bond_length_angstrom": 1.679, "formation_energy_ev_per_atom": -2.656, "bulk_modulus_gpa": 39.11, "shear_modulus_gpa": 23.755, "failures": [], "structure_from_the_learned_potential": {"cubic_cell_side_angstrom": 11.486, "positions_angstrom": {"B": [[1.198, 4.102, 0.929], [7.187, 6.173, 10.723]], "Ge": [[5.076, 10.749, 2.169], [3.373, 3.66, 8.24], [6.061, 4.162, 7.279], [5.006, 4.651, 11.356], [10.733, 2.554, 8.562], [3.536, 4.424, 5.431], [0.186, 11.32, 3.225], [5.121, 5.055, 2.947]], "O": [[8.395, 10.537, 7.893], [0.032, 2.377, 10.114], [9.009, 6.428, 7.681], [4.561, 0.932, 1.954], [6.471, 5.836, 7.415], [9.76, 1.15, 8.409], [1.503, 0.368, 5.912], [7.312, 2.976, 7.067], [1.668, 5.339, 0.613], [10.831, 10.01, 2.506], [6.238, 1.38, 5.099], [7.992, 3.405, 4.577], [9.818, 4.035, 8.433], [3.17, 2.158, 7.342], [5.189, 3.93, 5.77], [0.242, 1.381, 2.416], [6.467, 10.347, 1.231], [8.271, 9.22, 11.218], [11.078, 10.44, 7.417], [10.564, 3.242, 3.948], [3.935, 0.164, 5.189], [8.286, 8.347, 2.231], [1.541, 6.366, 9.683], [5.7, 10.522, 3.789], [4.677, 5.554, 1.344], [2.344, 3.246, 4.929], [1.805, 2.944, 0.498], [3.625, 10.065, 10.62], [1.104, 9.822, 10.345], [4.984, 2.947, 0.253], [1.438, 8.17, 7.72], [2.426, 10.773, 8.331], [8.443, 0.427, 3.353], [5.068, 3.716, 8.657], [6.14, 10.548, 6.384], [10.945, 7.924, 9.331], [7.573, 6.563, 0.53], [0.087, 3.989, 1.704], [7.284, 8.313, 7.214], [10.712, 11.483, 4.689], [3.879, 9.556, 1.687], [6.524, 6.088, 3.232], [3.784, 5.43, 10.394], [2.292, 9.519, 5.622], [8.474, 10.063, 5.335], [9.176, 5.441, 3.316], [1.901, 11.032, 3.461], [0.37, 2.708, 7.23], [7.01, 1.669, 1.46], [7.429, 6.973, 9.647], [0.03, 5.928, 7.611], [6.552, 4.974, 10.604], [3.004, 4.945, 7.058], [2.799, 7.666, 0.12], [3.827, 5.469, 4.052], [10.732, 8.746, 0.295], [9.405, 2.421, 1.772], [10.162, 10.445, 9.823], [2.196, 0.822, 10.45], [8.716, 1.171, 5.818], [9.111, 11.423, 0.938], [2.318, 3.421, 9.558], [5.43, 3.331, 2.838], [9.866, 4.825, 5.845], [5.344, 8.221, 11.332]], "Si": [[7.575, 9.835, 6.705], [1.608, 2.316, 10.509], [10.849, 2.733, 2.431], [7.518, 2.236, 5.622], [9.867, 11.022, 8.351], [8.467, 1.089, 1.852], [2.344, 10.768, 9.946], [2.463, 6.212, 10.985], [3.901, 8.856, 0.192], [9.103, 11.47, 4.772], [11.094, 9.217, 10.296], [0.624, 7.081, 8.577], [2.501, 10.962, 4.958], [7.525, 6.919, 8.008], [9.386, 4.247, 4.425], [10.066, 5.263, 7.382], [5.503, 2.22, 1.631], [5.533, 11.4, 5.139]], "Ti": [[1.345, 9.885, 7.179], [1.752, 2.123, 6.265], [8.039, 6.524, 2.383], [6.963, 8.692, 0.632], [9.524, 9.656, 1.265]]}}, "structure_relaxed_by_dft": {"cubic_cell_side_angstrom": 11.481, "positions_angstrom": {"B": [[1.203, 4.098, 0.931], [7.197, 6.161, 10.716]], "Ge": [[5.092, 10.735, 2.176], [3.355, 3.66, 8.235], [6.05, 4.161, 7.279], [5.007, 4.64, 11.338], [10.719, 2.566, 8.577], [3.525, 4.452, 5.423], [0.194, 11.317, 3.223], [5.113, 5.067, 2.94]], "O": [[8.4, 10.527, 7.899], [0.02, 2.387, 10.133], [8.996, 6.432, 7.662], [4.554, 0.919, 1.962], [6.455, 5.837, 7.424], [9.761, 1.152, 8.405], [1.495, 0.384, 5.898], [7.308, 2.981, 7.058], [1.672, 5.336, 0.617], [10.835, 10.005, 2.501], [6.236, 1.388, 5.09], [7.99, 3.404, 4.561], [9.796, 4.042, 8.438], [3.146, 2.166, 7.315], [5.181, 3.95, 5.76], [0.241, 1.379, 2.406], [6.497, 10.333, 1.25], [8.27, 9.206, 11.199], [11.079, 10.44, 7.422], [10.566, 3.232, 3.947], [3.934, 0.168, 5.197], [8.29, 8.344, 2.226], [1.535, 6.351, 9.68], [5.701, 10.512, 3.801], [4.687, 5.563, 1.328], [2.336, 3.27, 4.913], [1.817, 2.938, 0.508], [3.63, 10.068, 10.64], [1.111, 9.802, 10.342], [4.977, 2.935, 0.251], [1.445, 8.154, 7.717], [2.438, 10.757, 8.328], [8.451, 0.412, 3.344], [5.053, 3.697, 8.654], [6.142, 10.561, 6.394], [10.94, 7.917, 9.331], [7.58, 6.547, 0.533], [0.079, 3.981, 1.689], [7.267, 8.315, 7.216], [10.715, 11.467, 4.687], [3.908, 9.52, 1.702], [6.534, 6.099, 3.208], [3.779, 5.418, 10.379], [2.29, 9.524, 5.624], [8.472, 10.058, 5.342], [9.189, 5.433, 3.297], [1.91, 11.029, 3.455], [0.369, 2.73, 7.25], [6.996, 1.664, 1.481], [7.438, 6.972, 9.646], [0.022, 5.919, 7.611], [6.554, 4.966, 10.588], [2.991, 4.961, 7.062], [2.803, 7.66, 0.113], [3.822, 5.507, 4.045], [10.72, 8.738, 0.304], [9.392, 2.424, 1.771], [10.166, 10.446, 9.833], [2.178, 0.812, 10.447], [8.717, 1.174, 5.812], [9.104, 11.422, 0.921], [2.304, 3.407, 9.553], [5.414, 3.337, 2.839], [9.854, 4.818, 5.842], [5.347, 8.195, 11.311]], "Si": [[7.57, 9.834, 6.712], [1.603, 2.311, 10.517], [10.84, 2.732, 2.424], [7.518, 2.242, 5.614], [9.868, 11.02, 8.356], [8.457, 1.089, 1.849], [2.349, 10.756, 9.947], [2.463, 6.204, 10.979], [3.91, 8.84, 0.195], [9.104, 11.462, 4.772], [11.09, 9.21, 10.297], [0.622, 7.068, 8.574], [2.5, 10.967, 4.958], [7.515, 6.921, 8.006], [9.388, 4.241, 4.419], [10.05, 5.263, 7.377], [5.487, 2.217, 1.638], [5.531, 11.405, 5.145]], "Ti": [[1.348, 9.867, 7.184], [1.725, 2.144, 6.241], [8.056, 6.521, 2.379], [6.957, 8.68, 0.616], [9.518, 9.662, 1.27]]}}, "run_times": ["melt and quench on the learned potential PET-MAD-S 1.6, 6 runs (98 to 100 atoms): 3,845 to 8,193 s each on 4 vCPUs (AMD EPYC, Intel Xeon).", "r²SCAN+rVV10 relaxation in VASP, 6 runs (98 to 100 atoms): 469 to 1,693 s each on 16 vCPUs (AMD EPYC, Intel Xeon).", "r²SCAN response to a field in VASP, 4 runs (98 to 100 atoms): 1,046 to 2,487 s each on 16 vCPUs (AMD EPYC, Intel Xeon).", "r²SCAN+rVV10 force constants in VASP, 4 runs (98 to 100 atoms): 1,060 to 1,441 s each on 16 vCPUs (AMD EPYC, Intel Xeon).", "r²SCAN+rVV10 elastic constants in VASP, 6 runs (98 to 100 atoms): 1,755 to 2,724 s each on 16 vCPUs (AMD EPYC, Intel Xeon).", "HSE06 levels in VASP, 4 runs (98 to 100 atoms): 169 to 213 s each on 16 vCPUs (AMD EPYC, Intel Xeon).", "r²SCAN optical spectrum in VASP, 4 runs (98 to 100 atoms): 437 to 841 s each on 16 vCPUs (AMD EPYC, Intel Xeon).", "r²SCAN response to a field in VASP (again, by damped steps, as the Born charges had missed their sum rule) (98 atoms): 3,148 s on 16 vCPUs (AMD EPYC)."]}